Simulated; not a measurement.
{"formula": "Ba2Pd5Ga3", "space_group": "Ibam", "property": "electric field gradients and quadrupole couplings", "method": {"name": "r²SCAN", "program": "our DFT code", "known_error": "In our tests on 74 crystals, 83 quadrupole couplings of various elements lay typically 10% from the measured ones, and within 25% four times in five, though small ones can be far off."}, "notes": ["The gradients are for atoms at rest. Vzz is the tensor's principal value of largest size. A coupling is the size of eQVzz/h, for the isotope's tabulated quadrupole moment Q (Stone, IAEA, INDC(NDS)-0833, 2021). A site's number counts its element's sites in the structure's order."], "caution": "Some of these results are doubtful; see the notes after them.", "structure": {"cell": {"a": 10.077, "b": 12.91, "c": 6.516}, "sites": [["Ba", "8j", 0.2488, 0.3655, 0], ["Pd", "4a", 0, 0, 0.25], ["Pd", "8g", 0, 0.2341, 0.25], ["Pd", "8j", 0.1234, 0.615, 0], ["Ga", "4b", 0.5, 0, 0.25], ["Ga", "8j", 0.1196, 0.1174, 0]], "relaxed_in": "r²SCAN", "starting_structure": "a calculated one from the Alexandria database"}, "values": {"sites": {"Ba": {"Vzz_1e21_V_per_m2": -4.44, "asymmetry": 0.27, "isotope": "137Ba", "quadrupole_coupling_size_MHz": 25.3, "highest_NQR_line_MHz": 12.8}, "Pd1": {"Vzz_1e21_V_per_m2": 8.83, "asymmetry": 0.35, "isotope": "105Pd", "quadrupole_coupling_size_MHz": 141, "highest_NQR_line_MHz": 41.3}, "Pd2": {"Vzz_1e21_V_per_m2": 9.36, "asymmetry": 0.1, "isotope": "105Pd", "quadrupole_coupling_size_MHz": 149, "highest_NQR_line_MHz": 44.7}, "Pd3": {"Vzz_1e21_V_per_m2": -5.65, "asymmetry": 0.16, "isotope": "105Pd", "quadrupole_coupling_size_MHz": 90.2, "highest_NQR_line_MHz": 26.9}, "Ga1": {"Vzz_1e21_V_per_m2": 2.76, "asymmetry": 0.81, "Vzz_axis": "along a", "isotope": "69Ga", "quadrupole_coupling_size_MHz": 11.4, "highest_NQR_line_MHz": 6.29}, "Ga2": {"Vzz_1e21_V_per_m2": -3.48, "asymmetry": 0.43, "Vzz_axis": "along a (towards a neighbouring Pd)", "isotope": "69Ga", "quadrupole_coupling_size_MHz": 14.4, "highest_NQR_line_MHz": 7.41}}}, "ground_state": {"method": "r²SCAN", "program": "our DFT code", "energy_above_hull_meV_per_atom": 79, "magnetic_order": "none"}, "notes_on_the_results": {"notes": ["At Ga1, a coarser mesh of k-points changes the gradient by 6%.", "By Löwdin's projections, Ga1's p orbital along the axis of Vzz holds 0.59 electrons, and the two across it 0.67 each on average; Ga2's p orbital along the axis of Vzz holds 0.76 electrons, and the two across it 0.66 each on average. These counts move charge from anions to cations, so they compare only between sites with like neighbours, and to about 0.03 electron. In our tests an imbalance of under 0.2 electron followed the gradient poorly.", "The gradient at Pd1, Pd2 and Pd3 is what is left of large parts that cancel. In our repeats of gradients over 0.3 × 10²¹ V/m² that passed our other checks, our DFT code's and VASP's sizes differed by over a quarter at 3 of 36 sites of Pd and 12 of 55 of Pt.", "At Ba, Pd1, Pd2 and Pd3, a coarser mesh of k-points may change the gradient by up to a quarter, or by 0.04 × 10²¹ V/m² where it is small.", "Where the asymmetry is near 1, Vzz's sign and axis say little."]}, "run_times": {"this_property": ["Our DFT code, r²SCAN single point with electric field gradients, 2 runs (20 atoms): 47 s (256 k-points) and 78 s (540 k-points) on 16 vCPUs (Intel Xeon).", "Our DFT code, r²SCAN single point (20 atoms, 256 k-points): 51 s on 16 vCPUs (Intel Xeon).", "Together these used 47 vCPU-minutes."]}}